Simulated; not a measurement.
{"formula": "Ca2Zn3Ge", "space_group": "Pmc2_1", "property": "relaxed structure and formation energy", "method": {"name": "r²SCAN", "program": "dft", "known_error": "On alloys and other crystals with few anions or none in our tests, it missed measured formation enthalpies by 0.05 eV per atom and volumes by 1.5% on average. Its competing phases and elements may have used any of our builds. Put on one zero, their energies agreed within 0.13 meV per atom in nine of ten, but about one magnetic run in fifty ended in another state."}, "notes": ["A learned potential took the relaxation's first steps, and DFT finished it. No distortion of lower symmetry was looked for, except any that an order of spins or orbitals brings, so the crystal may be unstable against one.", "The hull is built from a list of measured and predicted phases of these elements, in the same method. Most of those were relaxed by a learned potential and then loosely by DFT, which in a few left the potential's cell as it was.", "The states at the Fermi level are averaged over about 0.1 eV.", "A label such as Ca1 counts that element's sites, in the structure's order.", "The formation energy is relative to fcc Ca, hcp Zn and diamond Ge.", "Our list of phases has no other structure of this formula, so none was compared."], "values": {"formation_energy_eV_per_atom": -0.456, "energy_above_hull_meV_per_atom": 15, "cohesive_energy_eV_per_atom": 2.53, "band_gap_eV": 0.0, "states_at_fermi_level_per_eV_per_atom": 0.32, "unenhanced_sommerfeld_coefficient_mJ_per_K2_per_mol_of_atoms": 0.75, "density_g_per_cm3": 4.72, "volume_Å3_per_atom": 20.45, "magnetic_order": "none", "dimensions_of_bonding": 3, "is_polar": true, "nearest_neighbours_Å": {"Zn–Zn": 2.56, "Zn–Ge": 2.59, "Ca–Ge": 3.05, "Ca–Zn": 3.06}, "neighbours": {"Ca1": "4 Ge (2 at 3.05 and 2 at 3.21 Å), 8 Zn at 3.07 to 3.36 Å and 4 Ca (2 at 3.68 and 2 at 3.87 Å)", "Ca2": "10 Zn at 3.06 to 3.24 Å, 2 Ge at 3.17 and 3.33 Å and 4 Ca (2 at 3.67 and 2 at 3.87 Å)", "Zn1": "2 Ge at 2.59 Å, 2 Zn at 2.59 and 2.88 Å and 6 Ca at 3.07 to 3.27 Å", "Zn2": "4 Zn (2 at 2.56, 1 at 2.59 and 1 at 2.88 Å) and 6 Ca at 3.06 to 3.36 Å", "Zn3": "2 Zn at 2.56 Å, 2 Ge at 2.70 and 2.75 Å and 6 Ca at 3.07 to 3.32 Å", "Ge": "4 Zn (2 at 2.59, 1 at 2.70 and 1 at 2.75 Å) and 6 Ca at 3.05 to 3.33 Å"}, "lowest_mixture_of_other_formulas": [{"formula": "CaZn2", "space_group": "Imma", "share_of_atoms": 0.5, "formation_energy_eV_per_atom": -0.318, "structure_is_from": "the Materials Project"}, {"formula": "CaZnGe", "space_group": "P6_3/mmc", "share_of_atoms": 0.5, "formation_energy_eV_per_atom": -0.624, "structure_is_from": "the Materials Project"}], "energy_above_that_mixture_meV_per_atom": 15}, "structure": {"cell": {"a": 4.383, "b": 7.754, "c": 7.221}, "sites": [["Ca", "2a", 0, 0.0451, 0], ["Ca", "2b", 0.5, 0.4561, 0.0031], ["Zn", "2a", 0, 0.336, 0.3073], ["Zn", "2a", 0, 0.343, 0.7063], ["Zn", "2b", 0.5, 0.1728, 0.683], ["Ge", "2b", 0.5, 0.1573, 0.3023]], "relaxed_in": "r²SCAN", "before_relaxation": {"source": "a calculated one, made by putting other elements into a structure from the Materials Project or the Crystallography Open Database and relaxing it with the learned potential PET-OMat", "space_group": "Pmc2_1", "cell": {"a": 4.463, "b": 7.82, "c": 7.287}, "sites": [["Ca", "2a", 0, 0.0398, 0], ["Ca", "2b", 0.5, 0.4596, 0.0032], ["Zn", "2a", 0, 0.3356, 0.3015], ["Zn", "2a", 0, 0.3396, 0.7093], ["Zn", "2b", 0.5, 0.1712, 0.6891], ["Ge", "2b", 0.5, 0.1587, 0.3019]]}}, "notes_on_the_results": {"notes": ["The relaxed crystal is itself among the listed phases, one from OQMD.", "No lower state came from starting with parallel spins."]}, "run_times": {"relaxation_and_ground_state": ["The learned potential PET-MAD, first guess at the structure, which DFT may not use (12 atoms): 8 s on 4 vCPUs (AMD EPYC).", "r²SCAN single point, 4 runs (12 atoms): from 25 s (144 k-points, light settings) to 39 s (144 k-points, spin-polarised, light settings) on 4 vCPUs, summing to 2.2 min.", "r²SCAN single point (12 atoms, 360 k-points): 12 s on 16 vCPUs (AMD EPYC).", "r²SCAN relaxation (12 atoms, 160 k-points, 5 steps): 19 s on 16 vCPUs (AMD EPYC).", "r²SCAN single point with band energies (12 atoms, 180 k-points, bands at 190 k-points): 18 s on 16 vCPUs (AMD EPYC).", "Together these used 23 vCPU-minutes."]}}